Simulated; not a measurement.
{"property": "binding of a point defect to a dislocation", "host": "Ge", "host_structure": "diamond-cubic", "dislocation": "perfect screw dislocation", "burgers_vector": "1/2⟨110⟩, 4.02 Å long", "line": "⟨110⟩", "form": "glide set, reconstructed with a double period, which in r²SCAN lies 0.06 eV/Å above the lowest form found", "defect": "interstitial Li", "series": ["Interstitials at the perfect screw dislocation (glide set) in Ge, by defect", "Interstitial Li at the dislocations of Ge, by dislocation", "Interstitial Li at the perfect screw dislocation (glide set) in diamond-cubic elements, by host"], "definition": "The defect's energy in the perfect crystal less that at its best place found at the core, each over the same cell without it, so that a positive value means attraction. The defect is defined by the atoms added and removed, and may take any shape. The main value has the Fermi level 48% of the way up each method's own gap, which is about as near to the middle as the clean cores stay neutral in HSE06, and on each side the charge that HSE06 makes stable there, among those found. The cores' own bands keep their filling.", "cell": "A periodic cell of 576 atoms, 16.1 Å long along the line, has two straight dislocations of opposite sign. Each lies 20 Å from the nearest other, and the cell was strained to cancel its mean stress, except along the line. They were begun undissociated, and the cell is too small for widely split partials. One dislocation takes the defect.", "method": "Plane-wave PAW DFT in our DFT code, at 0 K, with no vibrations or spin–orbit coupling. Every run has a cutoff of 330 eV (the middle of its fade, and below the program's default for many elements), with our DFT code's larger frozen core for Ge, and Gaussian smearing of 0.01 eV. r²SCAN relaxed the structures, at its own lattice. The values in HSE06 and a dielectric-dependent r²SCAN hybrid (5.6% exact exchange, which is 1/ε∞ in r²SCAN) are single points on those. Each supercell's energy follows our DFT code's search for lower electronic states, magnetic ones included. The reference is a perfect supercell of 576 atoms with the same length along the line. Forces are under 0.02 eV/Å, at the k-point (¼, ¼, ¼). Charged cells have Kumagai and Oba's correction, with r²SCAN's static permittivity (a mean of 17.7), and the two cells are aligned by the potential at the atoms farthest from the cores. A charge counts only where our own test finds its carriers bound to the defect, and not spread through the cell or along a core. A carrier that only a hybrid's own relaxation would trap is missed.", "search": "At the core the learned potential PET-MAD made 96 relaxations, from unlike hollows and other places and from random leaps. At each charge of the main search another learned potential relaxed 76 starts. In 40 more in all, the interstitial had changed places with a near atom. DFT relaxed 7 structures: the lowest of those, and at other charges its own lowest. The perfect crystal was searched likewise, with 4 in DFT.", "known_errors": "This kind of calculation missed its small check against measurements. In Si, r²SCAN binds neutral O 44% and neutral B 90% more strongly than measured, and neutral Au 53% more weakly, though measurements average over sites. A weaker check of sites, mostly against images of nitride alloys, passed with 9 of 10: in eight cases in GaN, AlN and diamond (four from one experiment) r²SCAN puts the solute on the observed side of the core, as its size alone would, and in GaN it picks the dislocation that gathers more Al, but not the one that gathers more Mg. Binding energies in other hosts, and the charge levels, are unchecked. In 15 repeats, a cell with 1.8 times the atoms changed r²SCAN's binding by 0.025 eV (3%) on average, and by up to 0.08 eV (20%) for a charged dopant in GaAs. In 5, a longer line changed it by 0.016 eV (1%) on average. In 29 random cases, two searches from different seeds, one twice as wide and neither with exchanges of atoms, gave main values within 0.05 eV in 25. For a vacancy and an interstitial in SiC they differed by 0.6 and 0.7 eV (19 and 66%). In 6 cases the energy at some charge differed by over 0.1 eV, so the other charges and the levels are less sure. On 67 bindings in 14 semiconductors, r²SCAN in VASP differed by 0.024 eV (2%) on average, and at most by 0.18 eV (43%), for Cu in InP. That leaves out five in which VASP ended in another spin state, and those in which it gave no value. In 58 tests of r²SCAN, PBEsol and RPBE on small cells, these settings gave forces within 0.5% of those at 600 eV with the default cores.", "doubts": ["Some of these results are doubtful; see the notes after them."], "charge": {"at_the_core": 1, "in_the_perfect_crystal": 1}, "binding_energy_eV": {"r²SCAN": 0.43, "HSE06": 0.4, "dielectric-dependent r²SCAN hybrid": 0.42}, "agreement": "All find attraction. They span 0.03 eV, or 7% of their mean size.", "by_charge": {"+3": {"r²SCAN at the core": "not calculated", "r²SCAN in the perfect crystal": "leaves holes in a band"}, "+1": {"r²SCAN at the core": "10 Ge at 2.78–3.28 Å, 0.0 μB", "r²SCAN in the perfect crystal": "10 Ge at 2.54–2.87 Å, 0.0 μB", "binding_eV": {"r²SCAN": 0.43, "HSE06": 0.4}}, "0": {"r²SCAN at the core": "leaves electrons in a band", "r²SCAN in the perfect crystal": "leaves electrons in a band"}}, "charge_levels": {"about": "Transitions between the charges that count, in eV above the perfect crystal's valence edge, so with no shallow, hydrogen-like ones. HSE06 has only the charges that r²SCAN makes stable in or near its gap, at the core or in the crystal. The core's are given only within the window in which the clean core stays neutral, as judged by the clean array's bands and by opening a bond to trap two carriers.", "r²SCAN": {"crystal's_gap": 0.34, "in_the_perfect_crystal": "none found", "window": [0.05, 0.15], "at_the_core": "none found", "binding_eV_with_the_Fermi_level_at_the_window's_ends": [0.43, 0.43]}, "HSE06": {"crystal's_gap": 0.77, "in_the_perfect_crystal": "none found", "window": [0.17, 0.42], "at_the_core": "none found", "binding_eV_with_the_Fermi_level_at_the_window's_ends": [0.4, 0.4]}}, "by_place": {"about": "r²SCAN's binding at each unlike place that it relaxed, with the charge +1 there and in the perfect crystal.", "columns": ["x from the core's middle (Å)", "y", "the clean site's volume (% over the crystal's)", "nearest atoms", "binding (eV)"], "rows": [[1.2, -0.9, 5.4, "10 Ge at 2.78–3.28 Å", 0.43], [1.0, 3.9, 2.8, "10 Ge at 2.74–3.41 Å", 0.36], [0.2, 1.6, 4.0, "8 Ge at 2.63–3.02 Å", 0.3], [2.8, 5.2, 1.7, "10 Ge at 2.55–2.99 Å", 0.07], [-4.1, -2.0, 1.6, "9 Ge at 2.51–3.00 Å", 0.04]]}, "structures_in_r²SCAN": {"about": "Of the main states. Atoms are given in Å from the guest, with z along the line, and at the core y normal to {111}. The crystal's nearest neighbours are 2.46 Å apart. An interstitial's clean site is the six nearest atoms of the clean cell. A Löwdin charge depends on its basis, and suits only a comparison of the two places.", "clean_core": {"period_ang": 8.03, "in_8.03_ang_of_line": {"rings_of_3_4_5_or_7_atoms": {"5": 4, "7": 8}, "atoms_without_their_four_usual_neighbours": {}}, "shortest_and_longest_bonds_ang": {"Ge–Ge": [2.4, 2.64]}, "least_and_greatest_bond_angle_deg": [92, 126]}, "at_the_core": {"ang_from_the_core's_middle": 1.5, "clean_site's_Voronoi_volume_percent_over_the_crystal's": 5.4, "electron's_potential_energy_at_the_clean_site_over_the_far_atoms'_eV": 0.0, "nearest_atoms": "10 Ge at 2.78–3.28 Å", "host_atoms_that_moved_over_0.3_bonds": 0, "Lowdin_charge_e": 0.75, "moment_added_to_the_cell_muB": 0.0, "charge_correction_eV": 0.04, "atoms": ["Li 0.00 0.00 0.00", "Ge -0.53 -2.06 1.78", "Ge 1.74 1.21 -1.80", "Ge -0.41 0.29 2.77", "Ge -0.42 0.27 -2.77", "Ge -2.08 1.43 -1.37", "Ge -2.06 1.46 1.36", "Ge 2.88 0.38 0.26", "Ge 0.65 -2.85 -0.27", "Ge 1.82 1.23 2.41", "Ge -0.51 -2.15 -2.42", "Ge 2.98 -2.08 -0.02", "Ge -2.84 -2.81 1.08", "Ge 1.63 3.64 -1.09"]}, "in_the_perfect_crystal": {"nearest_atoms": "10 Ge at 2.54–2.87 Å", "host_atoms_that_moved_over_0.3_bonds": 0, "Lowdin_charge_e": 0.75, "moment_added_to_the_cell_muB": 0.0, "charge_correction_eV": 0.05, "atoms": ["Li 0.00 0.00 0.00", "Ge 1.20 -0.85 -2.07", "Ge -2.40 -0.85 0.00", "Ge 1.20 -0.85 2.08", "Ge 0.00 2.55 0.00", "Ge -1.17 -1.65 -2.02", "Ge 1.17 1.66 -2.02", "Ge 2.34 -1.65 0.00", "Ge -2.34 1.66 0.00", "Ge -1.17 -1.65 2.03", "Ge 1.17 1.66 2.03"]}}, "notes_on_the_results": {"doubts": ["With the guest taken out again, the dislocation relaxed up to 0.40 eV below the clean cell in r²SCAN. In every method such a fall is taken off the binding of each state whose core has changed in that way, which the main one's hasn't. A state that is only about halfway there is unsure by the whole fall, and a level includes any difference between its two charges' falls.", "In r²SCAN the clean cell would itself take up charge at that Fermi level, so the neutral line isn't the true reference there.", "Our DFT code warned of gap_may_close in HSE06 and the dielectric-dependent r²SCAN hybrid."]}, "run_times": ["r²SCAN relaxation of the host alone in the dipole's cell, with a search for lower electronic states, in our DFT code (576 atoms): 391 s on 32 vCPUs (AMD EPYC).", "a search of a defect's sites and shapes, with the learned potential PET-MAD, 2 runs (576 atoms): 204 to 390 s each on 16 vCPUs (AMD EPYC).", "r²SCAN relaxation of the defect in the dipole's cell, with a search for lower electronic states, in our DFT code, 7 runs (577 atoms): 28 to 63 s each on one H100.", "relaxations with a learned potential, and not DFT, 10 runs (577 atoms): 6 to 11 s each on one shared H100.", "r²SCAN relaxation of the host after the guest has left, in the dipole's cell, with a search for lower electronic states, in our DFT code (576 atoms): 28 s on one H100.", "HSE06 single point of the defect in the dipole's cell, with a search for lower electronic states, in our DFT code (577 atoms): 50 s on one H100.", "HSE06 single point of the host alone in the dipole's cell, with a search for lower electronic states, in our DFT code (576 atoms): 47 s on one H200.", "r²SCAN relaxation of carriers that the clean core traps, in the dipole's cell, with a search for lower electronic states, in our DFT code, 2 runs (576 atoms): 489 to 642 s each on 32 vCPUs (AMD EPYC).", "dielectric-dependent r²SCAN hybrid single point of the defect in the dipole's cell, with a search for lower electronic states, in our DFT code (577 atoms): 65 s on one H100.", "dielectric-dependent r²SCAN hybrid single point of the host alone in the dipole's cell, with a search for lower electronic states, in our DFT code (576 atoms): 63 s on one H100.", "r²SCAN relaxation of the host alone in the perfect supercell, with a search for lower electronic states, in our DFT code (576 atoms): 359 s on 32 vCPUs (AMD EPYC).", "r²SCAN relaxation of the defect in the perfect supercell, with a search for lower electronic states, in our DFT code, 4 runs (577 atoms): 392 to 1,393 s each on 32 vCPUs (AMD EPYC).", "HSE06 single point of the defect in the perfect supercell, with a search for lower electronic states, in our DFT code (577 atoms): 50 s on one H100.", "HSE06 single point of the host alone in the perfect supercell, with a search for lower electronic states, in our DFT code (576 atoms): 46 s on one H200.", "dielectric-dependent r²SCAN hybrid single point of the defect in the perfect supercell, with a search for lower electronic states, in our DFT code (577 atoms): 64 s on one H100.", "dielectric-dependent r²SCAN hybrid single point of the host alone in the perfect supercell, with a search for lower electronic states, in our DFT code (576 atoms): 62 s on one H200."]}